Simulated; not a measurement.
{"formula": "Li2TlGaSe4", "space_group": "I-4", "property": "refractive index and optical absorption", "method": {"name": "r²SCAN+rVV10 by independent particles, moved to HSE06's gap, without excitons, local fields, phonons or spin–orbit coupling", "program": "dft", "known_error": "In our tests on 54 crystals with direct gaps over 1.2 eV, it missed the refractive index measured below the gap by 3% on average, while Abbe numbers were about a quarter too high, and absorption near the edge was often only half the measured."}, "notes": ["The onsets share the error of HSE06's gap. In our tests on 150 semiconductors to which it gave 1 to 4 eV, HSE06 missed the measured gap by 0.3 eV on average, and was up to about 1 eV too narrow in ionic ones.", "The remaining notes are on the crystal's structure and ground state.", "The gap in r²SCAN+rVV10 is typically 20 to 30% too narrow, by our tests.", "With spin–orbit coupling a gap in r²SCAN+rVV10 is usually too narrow, so it needn't be nearer the real one than the gap without."], "caution": "Some of these results are doubtful; see the notes after them.", "values": {"refractive_index_at_long_wavelengths": 2.51, "electronic_permittivity": 6.32, "refractive_index_at_589_nm": 2.88, "refractive_index_at_589_nm_by_polarisation": {"across c": 2.87, "along c": 2.89}, "birefringence_at_long_wavelengths": 0.009, "birefringence_at_589_nm": 0.023, "abbe_number": null, "onset_of_direct_absorption_at_1_per_μm_eV": 2.24, "onset_above_band_gap_eV": 0.03, "onset_of_direct_absorption_at_10_per_μm_eV": 2.75, "direct_absorption_at_589_nm_per_μm": 0, "efficiency_of_an_ideal_solar_cell_0.5_μm_thick_by_direct_absorption_percent": 17.5}, "structure": {"cell": {"a": 5.902, "c": 11.414}, "sites": [["Li", "2a", 0, 0, 0], ["Li", "2c", 0, 0.5, 0.25], ["Tl", "2b", 0, 0, 0.5], ["Ga", "2d", 0, 0.5, 0.75], ["Se", "8g", 0.2286, 0.2485, 0.8666]], "relaxed_in": "r²SCAN+rVV10", "starting_structure": "a calculated one from the Open Quantum Materials Database"}, "ground_state": {"method": "r²SCAN+rVV10", "program": "dft", "energy_above_hull_meV_per_atom": 0, "magnetic_order": "none"}, "notes_on_the_results": {"notes": ["Every transition is moved up by 0.52 eV, which makes the least direct gap 2.20 eV, as in HSE06. That is also its band gap.", "The transition across r²SCAN+rVV10's least direct gap, at Γ, is allowed: its Kane energy 2|p|²/m is 2.00 eV, as a mean over polarisations (0.00 across c and 6.0 along c). Another strong transition lies only 0.03 eV higher, and isn't counted.", "The polarisations' onsets lie close together: their spread, from where one reaches 1 per μm to where all do, is 0.03 eV.", "Up to 9 eV, the mean ε₂, smoothed by 0.1 eV, has peaks of 8.3 at 3.1 eV and 7.8 at 6.4 eV.", "The mean index rises by 0.3700 from 656 to 486 nm, for an Abbe number of 5.1, which doesn't count, since the crystal absorbs at or near those wavelengths.", "Sunlight (AM1.5G) offers 10.6 mA/cm² above the band gap of 2.20 eV, of which a film 500 nm thick on a mirror, with no reflection at its front, absorbs 10.0. With only the radiative loss of a perfect absorber with that gap, a film's efficiency would be 17.5%.", "Spin–orbit coupling, which is left out, narrows the least direct gap by 0.13 eV, and may move the onsets by as much. The absorption at 589 nm could then be much stronger."]}, "run_times": {"this_property": ["HSE06 single point with band energies (8 atoms, 4×4×4 k-mesh, bands at 1 k-point): 15 s on 16 vCPUs (Intel Xeon).", "r²SCAN+rVV10 single point with independent-particle optics (8 atoms, 5×5×5 k-mesh, 85 bands, k·p interpolation between the k-points): 46 s on 4 vCPUs (Intel Xeon).", "r²SCAN+rVV10 single point with independent-particle optics (8 atoms, 5×5×5 k-mesh, 1 k-point for the optics, 15 empty bands): 42 s on 4 vCPUs (Intel Xeon).", "Together these used 9.9 vCPU-minutes."]}}